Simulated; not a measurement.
{"formula": "Rb2TcF6", "space_group": "P-3m1", "property": "magnetic ordering temperature, exchange couplings and magnons", "method": {"name": "r²SCAN fit to collinear orders' energies, with a classical Monte Carlo", "program": "The DFT code and UppASD 6.0.2", "known_error": "On insulators in our tests, it came within a quarter of the measured ordering temperature for 8 of 17, and was mostly too high."}, "notes": ["These values belong to the calculated collinear order, which may well not be the real one, and another order would have others.", "The couplings are from the energies of collinear orders, with the relaxed crystal held. 12 runs were made, in cells of up to 36 atoms. The k-meshes have 16 to 36 points.", "The model leaves out anisotropy, which can hold a collinear order against a small gain.", "The Curie–Weiss temperature is much rougher than an ordering temperature, and can have the wrong sign where couplings compete.", "A coupling's neighbours are the number of such pairs that an atom of its first site has, on average.", "With the same couplings, quantum spins S would have mean-field and Curie–Weiss temperatures (S + 1)/S times as large as these classical ones.", "The remaining notes are on the crystal's structure and ground state.", "r²SCAN can choose the wrong magnetic order, or give one to a crystal that really has none."], "caution": "Some of these results are doubtful; see the notes after them.", "values": {"neel_temperature_K": null, "mean_field_temperature_K": null, "curie_weiss_temperature_K": -4.6, "model_keeps_the_order": false, "magnon_bandwidth_meV": null, "mean_spins_with_what_they_induce_μB": {"Tc": 3.0}, "chief_couplings": [{"pair": "Tc–Tc", "distance_Å": 4.76, "neighbours": 2, "spins": "opposed", "J_meV": -0.16}, {"pair": "Tc–Tc", "distance_Å": 5.98, "neighbours": 6, "spins": "67% opposed", "J_meV": -0.14}, {"pair": "Tc–Tc", "distance_Å": 7.64, "neighbours": 12, "spins": "33% opposed", "J_meV": 0.0}]}, "structure": {"cell": {"a": 5.981, "c": 4.759}, "sites": [["Rb", "2d", "1/3", "2/3", 0.2944], ["Tc", "1a", 0, 0, 0], ["F", "6i", 0.157, 0.843, 0.776]], "relaxed_in": "r²SCAN", "starting_structure": "a measured one from the Crystallography Open Database"}, "ground_state": {"method": "r²SCAN", "program": "dft", "energy_above_hull_meV_per_atom": 0, "magnetic_order": "antiferromagnetic"}, "notes_on_the_results": {"notes": ["They are fitted to E = −Σ J e·e over pairs of unit vectors, so a positive J favours parallel spins. There are 3 couplings, out to 7.6 Å, which take in those of longer bonds. The fit misses the energies by 0.00 meV per spin, where those energies span 0.90 meV per spin.", "All of one atom's couplings add up to: Tc +0.62 meV. In such a sum each counts as positive where it favours this order. In the model, parallel spins lie 0.90 meV per spin above this order, with the structure held.", "Cooled in UppASD, the model ends in a spiral or canted state, 0.07 meV per spin below this order. That gain is 19.1% of the cooled state's energy. In that state the Tc–Tc pairs at 5.98 Å that are parallel in this order have a mean cosine of −0.50, and the Tc–Tc pairs at 5.98 Å that are opposed in this order have a mean cosine of −0.50.", "In a classical Monte Carlo (UppASD) the cooled state orders at 1.7 K, against 2.9 K in mean field. Since that state isn't the collinear order that was calculated, neither of its temperatures is given as a value.", "The remaining notes are on the crystal's structure and ground state.", "Without a U, the gap in r²SCAN of a compound with moments on an open d shell can be several times too narrow."]}, "run_times": {"this_property": ["r²SCAN single point, 6 runs (18 atoms, 36 k-points, spin-polarised): 10 to 16 s each on 4 vCPUs (AMD EPYC), summing to 77 s.", "r²SCAN single point, 6 runs (36 atoms, spin-polarised): from 10 s (18 k-points) to 15 s (20 k-points) on 16 vCPUs (AMD EPYC), summing to 69 s.", "UppASD, classical Heisenberg Monte Carlo temperature scan with the model's ground state (2 spins and 20 couplings per cell, supercells of some thousands of spins): 26 s on 16 vCPUs (AMD EPYC).", "Together these used 30 vCPU-minutes."]}}